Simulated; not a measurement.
{"formula": "Ba2Cd2Sb3", "space_group": "C2/m", "property": "surface energy and band edges", "of": {"face": "(0 1 0)", "termination": "Ba2Cd2Sb3, with Ba2Cd2Sb3 at 2.42 Å beneath it as cut"}, "method": {"name": "r²SCAN+rVV10 on a slab, with HSE06 for the band edges that are marked so", "program": "dft", "known_error": "In our tests on ten faces, ionisation energies were on average 0.4 eV off in HSE06 and 0.8 in r²SCAN, and up to 1.1 and 1.7 too low (MgO), and seven faces' affinities 0.3 and 0.4 eV off on average, and up to 0.9 and 1.2; the surface energy is untested."}, "notes": ["The slab is bare and stoichiometric. A learned potential (PET-OMat) chose its cut and starting positions, from which r²SCAN+rVV10 relaxed it, with its middle held. A reconstruction may have been missed.", "The values leave out spin–orbit coupling."], "caution": "The crystal's structure or ground state is in some doubt; see the notes after the results.", "structure": {"cell": {"a": 18.131, "b": 4.846, "c": 13.45, "beta": 126.84}, "sites": [["Ba", "4i", 0.1018, 0, 0.4439], ["Ba", "4i", 0.2359, 0, 0.8372], ["Cd", "4i", 0.0908, 0, 0.1529], ["Cd", "4i", 0.4581, 0, 0.1897], ["Sb", "4i", 0.1126, 0, 0.9572], ["Sb", "4i", 0.3454, 0, 0.6971], ["Sb", "4i", 0.4193, 0, 0.375]], "relaxed_in": "r²SCAN+rVV10", "starting_structure": "a measured one from the Crystallography Open Database", "slab": {"atoms": 112, "thickness_A": 19.4, "surface_cell": {"a": 13.45, "b": 14.74, "gamma": 79.9}}}, "values": {"surface_energy_J_per_m2": 0.69, "ionisation_energy_eV": 3.51, "electron_affinity_eV": 3.27, "ionisation_energy_hse06_eV": 3.6, "electron_affinity_hse06_eV": 3.09, "gap_at_face_eV": 0.24, "tensile_surface_stress_averaged_over_directions_N_per_m": 0.3, "outer_atoms_move_out_from_slab_middle_A": {"Sb": {"least": -0.01, "greatest": 0.16}, "Ba": {"least": -0.21, "greatest": 0.09}, "Cd": {"least": -0.5, "greatest": 0.0}}}, "ground_state": {"method": "r²SCAN+rVV10", "program": "dft", "energy_above_hull_meV_per_atom": 0, "magnetic_order": "none"}, "notes_on_the_results": {"notes": ["The cut breaks 10.2 Ba–Sb (3.46 to 3.74 Å) and 4.1 Cd–Sb (2.89 to 2.91 Å) bonds per nm², besides 4.1 Ba–Cd (3.70 to 3.91 Å) contacts, for the two new faces together.", "The remaining notes are on the crystal's structure and ground state.", "In r²SCAN+rVV10, a gap as narrow as this crystal's is often half the real one, or less."]}, "run_times": {"this_property": ["The learned potential PET-OMat, first guess at the structure, which DFT may not use (14 atoms): 9 s on 4 vCPUs (AMD EPYC).", "The learned potential PET-OMat, screening and relaxations of candidate slabs, 3 runs (at most 128 atoms): from 42 s (1 face) to 12 min (17 faces) on 16 vCPUs (AMD EPYC), summing to 14 min.", "r²SCAN+rVV10 relaxation in a fixed cell, 7 runs (cell with vacuum): from 22 s (14 atoms, 15 k-points, 5 steps) to 5.0 min (112 atoms, 4 k-points, 6 steps) on 16 vCPUs, summing to 12 min.", "r²SCAN+rVV10 single point, 15 runs: from 11 s (14 atoms, 72 k-points) to 3.0 min (28 atoms, 72 k-points, cell with vacuum) on 16 vCPUs, summing to 15 min.", "r²SCAN+rVV10 single point with band energies, 2 runs (bands at 14 k-points, cell with vacuum): 5.2 min (70 atoms, 9 k-points) and 6.7 min (112 atoms, 6 k-points) on 16 vCPUs.", "r²SCAN+rVV10 single point with band energies, 2 runs (14 atoms, bands at 1 k-point): 25 s (36 k-points) and 30 s (48 k-points) on 4 vCPUs (Intel Xeon).", "HSE06 single point with band energies (14 atoms, 36 k-points, bands at 4 k-points): 77 s on 32 vCPUs (Intel Xeon).", "HSE06 single point with band energies, 2 runs (14 atoms, 36 k-points): 51 s (bands at 10 k-points) and 59 s (bands at 11 k-points) on 32 vCPUs (AMD EPYC).", "HSE06 single point, 3 runs (cell with vacuum): from 51 s (14 atoms, 15 k-points) to 10 min (70 atoms, 4 k-points) on 16 vCPUs (Intel Xeon), summing to 14 min.", "Together these used 20 vCPU-hours.", "These runs were for 4 cuts of its faces together."]}}